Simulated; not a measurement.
{"material": "amorphous Ge₃₃Se₆₁Te₆", "family": "infrared chalcogenide glasses", "design": {"base": "Se", "second": "Te", "second_percent": 6, "third": "Ge", "third_percent": 33, "fourth": null, "fourth_percent": 0}, "nominal_atomic_percent": {"Ge": 33.0, "Se": 61.0, "Te": 6.0}, "method": "One cell of this glass, which learned potentials quenched from the melt and DFT then relaxed. One cell's values scatter about the glass's. The melts were cooled under a load, which was chosen to bring six trial glasses near their measured densities. So fast a quench leaves more disorder than a real glass has, and the composition may really crystallise or unmix. VASP then calculated the cells in r²SCAN+rVV10 at one k-point, without spin. A cell counts as relaxed if no force is over 0.15 eV/Å. A learned potential proposes how the ions follow a strain or a field, and directions in which it slides are pinned. That can leave one cell's modulus a fifth too high. The moduli are Voigt's averages, an upper bound. Neighbours are counted within 0.4 Å of the sum of their covalent radii but not across four-membered rings, and their means are over the atoms. The mean bond length averages each kind of bond's median. The formation energy is from the elements' crystals and molecules, whose runs had their own cutoff and k-meshes, with no correction. The electrons' responses are plain r²SCAN's. The spectrum is of independent electrons on a finer mesh, with the empty bands raised by HSE06's shift. Tauc's line is fitted where α is 100,000 to 400,000 per cm. The index is at 1550 nm, from that spectrum alone. The index leaves out the defects' absorption, below the Tauc gap or under 0.25 eV in r²SCAN. A nearly gapless cell's index can be a fifth from the others'.", "check_against_measurements": {"summary": "Against measurements on chalcogenide films and glasses, this method's mean error, and its root-mean-square error in a change, were: density 3% low and 4% (32 cases, and 1 with no value); Young's modulus 14% low and 20% (32 cases); index 7% high and 11% (18 cases); dielectric constant κ 4% high and 24% (8 cases, and 2 with no value); Tauc gap 22% low and 29% (27 cases). Over amorphous materials of all sorts, they were 1% high and 2% for 50 bond lengths, and 1% high and 13% for 53 coordination numbers. Between like materials the Tauc gap did no better than predicting no change. There were too few cases to judge dielectric constant κ. No formation energy or thermal conductivity was compared.", "properties": {"density": {"bar": "met", "least_change_taken_as_resolved": "10%"}, "Young's modulus": {"bar": "missed, with an error in a change of 20%, against a bar of 13% and 44% for predicting no change", "least_change_taken_as_resolved": "22%"}, "refractive index": {"bar": "missed, with an error in a change of 11%, against a bar of 3.5% and 22% for predicting no change", "least_change_taken_as_resolved": "13%"}, "mean bond length": {"bar": "missed, with an error in a change of 2.7% among films, against a bar of 2% and 22% for predicting no change", "least_change_taken_as_resolved": "4%"}, "mean coordination number": {"bar": "missed, with an error in a change of 13% (15% among films), against a bar of 10% and 69% for predicting no change", "least_change_taken_as_resolved": "17%"}}, "failed": {"Tauc gap, between like materials": "an error in a change of 29%, against a bar of 9% and 24% for predicting no change"}}, "atoms_in_the_cell": {"Ge": 33, "Se": 61, "Te": 6}, "density_g_per_cm3": 4.307, "youngs_modulus_gpa": 15.444, "mean_coordination": 2.64, "mean_bond_length_angstrom": 2.402, "formation_energy_ev_per_atom": -0.188, "static_dielectric_constant": 8.822, "refractive_index": 2.553, "tauc_gap_ev": 1.536, "bulk_modulus_gpa": 11.738, "shear_modulus_gpa": 6.029, "electronic_dielectric_constant": 6.3, "hse06_gap_between_levels_at_gamma_ev": 1.066, "failures": [], "structure_from_the_learned_potential": {"cubic_cell_side_angstrom": 14.522, "positions_angstrom": {"Ge": [[9.444, 13.827, 10.773], [8.095, 9.087, 14.285], [13.523, 4.519, 12.296], [0.503, 4.592, 9.023], [13.651, 0.915, 2.506], [10.667, 9.25, 4.213], [6.679, 0.759, 8.247], [3.453, 6.486, 7.749], [3.371, 2.956, 8.236], [5.645, 1.505, 2.052], [5.263, 5.191, 2.347], [4.154, 7.379, 4.113], [11.088, 10.785, 9.319], [2.082, 12.986, 11.365], [9.74, 2.694, 7.458], [11.344, 3.883, 5.163], [12.473, 10.59, 2.043], [4.611, 13.946, 13.644], [8.437, 8.693, 8.402], [9.829, 11.605, 14.083], [6.404, 6.592, 13.652], [0.743, 7.243, 13.958], [5.618, 13.427, 5.029], [11.384, 2.947, 1.638], [1.766, 13.456, 4.383], [1.058, 8.638, 2.756], [13.001, 6.783, 4.243], [2.382, 14.035, 2.042], [0.799, 2.35, 14.2], [0.805, 9.76, 12.169], [14.05, 11.636, 9.507], [3.496, 11.512, 6.507], [6.195, 7.216, 9.977]], "Se": [[1.768, 2.411, 6.553], [8.289, 10.934, 1.25], [1.128, 6.255, 7.434], [0.775, 13.647, 9.475], [3.821, 7.328, 9.926], [4.966, 11.27, 4.472], [6.877, 14.371, 3.243], [2.864, 0.469, 12.396], [12.659, 11.395, 7.616], [7.4, 2.633, 7.045], [10.39, 4.533, 3.078], [1.026, 9.783, 9.796], [9.783, 9.681, 12.726], [6.807, 3.44, 2.754], [13.575, 4.626, 5.314], [0.373, 6.648, 1.665], [13.316, 5.649, 10.224], [3.528, 14.301, 5.87], [5.862, 8.902, 13.522], [7.62, 0.772, 10.452], [10.644, 8.455, 9.291], [10.066, 4.958, 6.835], [0.623, 11.985, 12.959], [9.115, 13.686, 13.151], [13.478, 8.465, 12.971], [7.02, 9.412, 10.188], [6.094, 1.179, 14.248], [12.362, 11.477, 11.199], [8.99, 11.923, 9.442], [1.248, 11.43, 5.376], [4.099, 8.291, 6.318], [8.532, 10.389, 6.656], [10.919, 1.605, 5.69], [2.552, 8.622, 13.292], [0.298, 14.245, 0.805], [13.661, 2.177, 12.359], [2.361, 3.753, 10.221], [11.315, 0.663, 2.277], [11.985, 12.149, 0.33], [6.929, 13.246, 7.048], [8.313, 9.434, 4.54], [11.427, 8.449, 2.055], [4.816, 4.6, 7.295], [8.41, 6.816, 0.437], [3.855, 12.591, 0.932], [11.562, 0.158, 10.086], [13.842, 3.231, 1.765], [4.634, 5.306, 0.051], [3.373, 8.966, 2.528], [14.312, 0.304, 4.681], [7.397, 6.59, 8.006], [6.972, 5.615, 11.562], [11.403, 7.721, 5.83], [6.36, 7.05, 3.293], [0.305, 8.269, 4.917], [0.292, 10.599, 1.674], [1.183, 5.055, 13.083], [3.291, 5.194, 3.705], [11.755, 11.373, 4.159], [4.494, 1.073, 9.146], [5.826, 12.419, 12.311]], "Te": [[11.005, 2.607, 9.748], [11.473, 5.634, 13.501], [4.022, 11.373, 10.75], [3.128, 1.96, 2.446], [14.046, 2.501, 7.809], [10.2, 3.254, 13.901]]}}, "structure_relaxed_by_dft": {"cubic_cell_side_angstrom": 14.544, "positions_angstrom": {"Ge": [[9.53, 13.79, 10.727], [8.094, 9.169, 14.29], [13.516, 4.566, 12.282], [0.499, 4.509, 9.016], [13.635, 0.967, 2.441], [10.64, 9.193, 4.146], [6.692, 0.722, 8.247], [3.453, 6.453, 7.778], [3.396, 2.949, 8.275], [5.638, 1.493, 2.152], [5.23, 5.222, 2.391], [4.117, 7.423, 4.166], [11.181, 10.715, 9.326], [2.088, 13.024, 11.447], [9.793, 2.655, 7.386], [11.456, 3.92, 5.161], [12.432, 10.638, 2.029], [4.63, 13.979, 13.712], [8.504, 8.627, 8.408], [9.854, 11.689, 14.115], [6.393, 6.625, 13.69], [0.79, 7.277, 13.996], [5.593, 13.406, 5.05], [11.337, 3.046, 1.652], [1.696, 13.45, 4.349], [1.008, 8.671, 2.816], [12.972, 6.719, 4.009], [2.342, 14.046, 2.033], [0.8, 2.496, 14.228], [0.867, 9.78, 12.193], [14.141, 11.632, 9.526], [3.451, 11.628, 6.556], [6.22, 7.211, 10.006]], "Se": [[1.777, 2.509, 6.588], [8.223, 11.047, 1.196], [1.138, 6.174, 7.421], [0.784, 13.688, 9.557], [3.842, 7.363, 9.934], [4.939, 11.258, 4.499], [6.918, 14.434, 3.363], [2.851, 0.479, 12.493], [12.779, 11.308, 7.625], [7.45, 2.532, 6.968], [10.356, 4.592, 3.121], [1.196, 9.847, 9.828], [9.805, 9.765, 12.75], [6.764, 3.458, 2.824], [13.648, 4.642, 5.271], [0.411, 6.667, 1.652], [13.301, 5.598, 10.174], [3.494, 14.307, 5.833], [5.884, 8.943, 13.47], [7.73, 0.755, 10.404], [10.713, 8.391, 9.312], [10.121, 4.944, 6.848], [0.616, 11.994, 13.01], [9.14, 13.724, 13.105], [13.56, 8.473, 12.954], [7.135, 9.377, 10.234], [6.066, 1.215, 14.362], [12.448, 11.401, 11.218], [9.086, 11.883, 9.401], [1.203, 11.455, 5.399], [4.097, 8.291, 6.381], [8.564, 10.338, 6.669], [10.959, 1.61, 5.604], [2.601, 8.665, 13.342], [0.315, 14.37, 0.733], [13.68, 2.216, 12.421], [2.396, 3.774, 10.26], [11.301, 0.728, 2.242], [11.982, 12.279, 0.364], [6.816, 13.184, 7.116], [8.285, 9.497, 4.522], [11.289, 8.572, 1.879], [4.875, 4.59, 7.366], [8.395, 6.903, 0.458], [3.867, 12.616, 0.967], [11.644, 0.085, 10.014], [13.791, 3.314, 1.764], [4.623, 5.334, 0.084], [3.342, 8.981, 2.554], [14.287, 0.322, 4.607], [7.408, 6.543, 8.04], [6.893, 5.575, 11.62], [11.384, 7.676, 5.734], [6.336, 7.08, 3.349], [0.276, 8.195, 4.938], [0.24, 10.62, 1.677], [1.173, 5.092, 13.056], [3.269, 5.231, 3.773], [11.713, 11.341, 4.166], [4.542, 1.079, 9.21], [5.873, 12.558, 12.294]], "Te": [[11.086, 2.525, 9.668], [11.482, 5.698, 13.493], [4.005, 11.347, 10.942], [3.145, 1.903, 2.62], [14.143, 2.325, 7.963], [10.212, 3.332, 13.899]]}}, "run_times": ["melt and quench on a learned NEP in LAMMPS, and an anneal on PET-MAD-S 1.6, 6 runs (100 atoms): 751 to 800 s each on 4 vCPUs (Intel Xeon).", "r²SCAN+rVV10 relaxation in VASP, 6 runs (100 atoms): 606 to 2,654 s each on 16 vCPUs (AMD EPYC).", "r²SCAN response to a field in VASP, 4 runs (100 atoms): 1,978 to 3,000 s each on 16 vCPUs (AMD EPYC).", "r²SCAN+rVV10 force constants in VASP, 4 runs (100 atoms): 586 to 757 s each on 16 vCPUs (AMD EPYC, Intel Xeon).", "r²SCAN+rVV10 elastic constants in VASP, 5 runs (100 atoms): 675 to 1,678 s each on 16 vCPUs (AMD EPYC, Intel Xeon).", "HSE06 levels in VASP, 4 runs (100 atoms): 151 to 263 s each on 16 vCPUs (AMD EPYC, Intel Xeon).", "r²SCAN optical spectrum in VASP, 4 runs (100 atoms): 416 to 832 s each on 16 vCPUs (AMD EPYC).", "r²SCAN+rVV10 elastic constants in VASP, with no result: 1,046 s on 16 vCPUs (Intel Xeon)."]}